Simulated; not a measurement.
{"formula": "EuNi2Si2", "space_group": "I4/mmm", "property": "altermagnetism and spin splitting", "method": {"name": "r²SCAN", "program": "dft", "known_error": "Its classing of a given order agreed with a second analysis for all 137 antiferromagnets in our tests, so it is as sure as the calculated order and structure."}, "notes": ["The remaining notes are on the crystal's structure and ground state.", "r²SCAN puts Eu's filled 4f levels too high, which narrows the gap of a compound of divalent Eu or closes it, and its volume can be 5% too small. It also binds trivalent Eu too weakly, by about 0.6 eV for each Eu atom beyond its usual error, in our test against measurement.", "r²SCAN can choose the wrong magnetic order in a metal."], "values": {"is_altermagnet": false, "largest_spin_moment_within_a_sphere_μB": 6.65}, "structure": {"cell": {"a": 4.004, "c": 9.702}, "sites": [["Eu", "2a", 0, 0, 0], ["Ni", "4d", 0, 0.5, 0.25], ["Si", "4e", 0, 0, 0.3677]], "relaxed_in": "r²SCAN", "starting_structure": "a calculated one from the Materials Project"}, "ground_state": {"method": "r²SCAN", "program": "dft", "energy_above_hull_meV_per_atom": 0, "magnetic_order": "antiferromagnetic"}, "notes_on_the_results": {"notes": ["In the calculated order, spins are opposed in all of the Eu–Eu pairs at 4.00 Å and in half at 5.62 Å. The real crystal's pattern can be another.", "It isn't an altermagnet, since a translation takes one spin's atoms to the other's, which makes the two spins' bands the same at every k-point. None of the orders that were searched is one."]}}